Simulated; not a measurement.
{"formula": "AgAu4ZnAl2", "space_group": "R-3m", "property": "plasma frequency and Fermi velocity", "method": {"name": "r²SCAN", "program": "The DFT code and BoltzTraP2 26.3.1", "known_error": "In our tests on 28 metals, its plasma frequencies missed the measured ones by 13% in the median and were mostly too high, most of all in the magnets Fe and FeSn, at 1.7 and 2.6 times the measured."}, "notes": ["BoltzTraP2 interpolated the bands from 169 irreducible k-points. The sums over the Fermi surface are at 300 K, without spin–orbit coupling. The plasma frequency is Drude's, unscreened. All electrons are taken to have one mean free path λ, which isn't calculated. Correlations that make electrons heavier are left out."], "values": {"plasma_frequency_eV": 8.49, "rms_fermi_velocity_1e5_m_per_s": 14.3, "resistivity_times_mean_free_path_1e-16_ohm_m2": 9.91, "lowest_plasma_frequency_eV": 8.28, "highest_plasma_frequency_eV": 8.6, "resistivity_times_mean_free_path_along_best_axis_1e-16_ohm_m2": 9.66, "resistivity_times_mean_free_path_along_worst_axis_1e-16_ohm_m2": 10.5}, "structure": {"cell": {"a": 4.5, "c": 22.254}, "sites": [["Ag", "3a", 0, 0, 0], ["Au", "6c", 0, 0, 0.1306], ["Au", "6c", 0, 0, 0.3817], ["Zn", "3b", 0, 0, 0.5], ["Al", "6c", 0, 0, 0.2537]], "relaxed_in": "r²SCAN", "starting_structure": "a calculated one from the Alexandria database"}, "ground_state": {"method": "r²SCAN", "program": "dft", "energy_above_hull_meV_per_atom": 50, "magnetic_order": "none"}, "notes_on_the_results": {"notes": ["The plasma frequency is 8.60 eV in the ab plane and 8.28 along c, with a root mean square of 8.49. On their own k-mesh, these sums have 0.22 states per eV and atom at the Fermi level.", "The resistivity times λ is 9.66 × 10⁻¹⁶ Ω m² in the ab plane and 10.5 along c, with a harmonic mean of 9.91."]}, "run_times": {"this_property": ["r²SCAN single point with band energies, 2 runs (8 atoms, 392 k-points): 15 s (bands at 58 k-points) and 21 s (bands at 169 k-points) on 4 vCPUs (AMD EPYC).", "r²SCAN single point with band energies (8 atoms, 392 k-points, bands at 320 k-points): 14 s on 16 vCPUs (AMD EPYC).", "BoltzTraP2, band interpolation and Boltzmann transport, 2 runs (8 atoms, 5 bands): 18 s (58 irreducible k-points) and 18 s (169 irreducible k-points) on 4 vCPUs (AMD EPYC).", "Together these used 8.5 vCPU-minutes."]}}